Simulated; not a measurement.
{"material": "amorphous Si₂Y₂O₇ on 4H-SiC", "family": "amorphous insulators on GaN and silicon carbide", "design": {"channel": "4H-SiC", "host": "Y", "guest": "Si", "share": 0.5, "nitrogen": 0}, "what": "one periodic stack of amorphous Si₂Y₂O₇ and 4H-SiC(0001), with two interfaces", "formula": "Y18C120H24O75Si138", "method": "Quenched from the melt with the learned potential PET-MAD, and partly relaxed in r²SCAN with the channel's inner planes held. The barriers use this stack's line-up, HSE06 edges for the channel, and dielectric-dependent PBE0 edges for the vibrating glass. The channel is two mirrored halves, whose backs are capped with hydrogen and face each other across a gap.", "check_against_measurements": {"summary": "Barriers for holes were compared with 18 photoemission values from three groups, mostly of simple oxides on GaN. A change of insulator within one group's values was 0.63 eV off, against 1.03 eV for predicting no change, but among the metal oxides alone it was hardly better than predicting no change. Barriers for electrons failed the same check (1.6 eV off, no better than no change), and oxynitrides, the interface's own dipole and the other properties are unchecked.", "properties": {"barrier for holes": {"bar": "missed, with an error in a change of 0.63 eV, where 0.5 was allowed and predicting no change gives 1.03", "least_change_taken_as_resolved": "0.65 eV"}}, "failed": {"barrier for electrons": "an error in a change of 1.63 eV, against a bar of 0.50 and 1.60 for predicting no change"}}, "known_limit": "Against 12 measured cases on GaN and SiC, ten of this method's conduction edges were within about 0.8 eV, as often high as low. MgO's was about 3 eV too low, and that of an oxide of Al and Ti 1.5 eV too high. So a change in the barrier for electrons between insulators was no better than predicting none.", "caveats": ["By our own rule, a cell is partly crystallised if its cations' strongest Bragg peak is over half a perfect crystal's. Glassy ones have 0.15 to 0.4 of it, and some lie between.", "The hybrid's gaps of these glasses can miss those of real films by about 2 eV either way. Silica's is 9.9 eV against a measured 8.9 (Afanas'ev and Stesmans, 2000), and MgO's barriers on GaN are 2.3 eV for holes and 0.1 for electrons, against a measured 1.2 and 2.8 (Supardan and colleagues, 2019)."], "against_photoemission": "This very pair wasn't compared. In the check's SiO₂ on 4H-SiC, the insulator's conduction edge over the channel's valence edge is 0.13 eV above one group's measured value, and the barrier for holes is 0.88 eV above one group's measured value. This design may miss by another amount.", "quench_ps": 13.8, "partly_crystallised": false, "strongest_bragg_peak_of_the_cations": 0.26, "barriers_ev": {"electrons": 1.257, "holes": 2.901}, "r2scan_gap_at_one_k_point_ev": 2.541, "largest_force_left_ev_angstrom": 0.173, "structure_from_learned_potential": {"lattice_angstrom": [[9.228, 5.328, 0.0], [-9.228, 5.328, 0.0], [0.0, 0.0, 45.821]], "sites_fractional": [["Si", 1.0, 0.4987, 0.5997], ["Si", 0.1662, 0.8336, 0.5971], ["Si", 0.0004, 0.002, 0.5999], ["Si", 0.1643, 0.3298, 0.5994], ["Si", 0.333, 0.6711, 0.5964], ["Si", 0.3322, 0.1665, 0.5988], ["Si", 0.4998, 0.5013, 0.5965], ["Si", 0.6661, 0.8355, 0.5993], ["Si", 0.4982, 0.0006, 0.5956], ["Si", 0.6652, 0.3344, 0.5962], ["Si", 0.8295, 0.6639, 0.5986], ["Si", 0.8372, 0.169, 0.5999], ["C", 0.1649, 0.6661, 0.5841], ["C", 0.3317, 0.0007, 0.5834], ["C", 0.1669, 0.1669, 0.5846], ["C", 0.3319, 0.5015, 0.5857], ["C", 0.4999, 0.8345, 0.5835], ["C", 0.4981, 0.3337, 0.5836], ["C", 0.6665, 0.6685, 0.5843], ["C", 0.8333, 0.0011, 0.5852], ["C", 0.6676, 0.1675, 0.5852], ["C", 0.834, 0.5005, 0.5844], ["C", 0.9974, 0.8316, 0.586], ["C", 0.0009, 0.3338, 0.5849], ["Si", 0.166, 0.6662, 0.543], ["Si", 0.3327, 0.0002, 0.5427], ["Si", 0.1663, 0.1667, 0.5436], ["Si", 0.3327, 0.5, 0.5433], ["Si", 0.5001, 0.8334, 0.5426], ["Si", 0.4993, 0.3332, 0.5427], ["Si", 0.6671, 0.6674, 0.5431], ["Si", 0.8337, 0.0006, 0.5439], ["Si", 0.6673, 0.1668, 0.5432], ["Si", 0.8338, 0.5003, 0.5432], ["Si", 0.9991, 0.833, 0.5437], ["Si", 0.0, 0.3329, 0.5437], ["C", 0.1667, 0.5, 0.5295], ["C", 0.3333, 0.8333, 0.5295], ["C", 0.1667, 1.0, 0.5295], ["C", 0.3333, 0.3333, 0.5295], ["C", 0.5, 0.6667, 0.5295], ["C", 0.5, 0.1667, 0.5295], ["C", 0.6667, 0.5, 0.5295], ["C", 0.8333, 0.8333, 0.5295], ["C", 0.6667, 1.0, 0.5295], ["C", 0.8333, 0.3333, 0.5295], ["C", 0.0, 0.6667, 0.5295], ["C", 0.0, 0.1667, 0.5295], ["Si", 0.1667, 0.5, 0.4882], ["Si", 0.3333, 0.8333, 0.4882], ["Si", 0.1667, 1.0, 0.4882], ["Si", 0.3333, 0.3333, 0.4882], ["Si", 0.5, 0.6667, 0.4882], ["Si", 0.5, 0.1667, 0.4882], ["Si", 0.6667, 0.5, 0.4882], ["Si", 0.8333, 0.8333, 0.4882], ["Si", 0.6667, 1.0, 0.4882], ["Si", 0.8333, 0.3333, 0.4882], ["Si", 0.0, 0.6667, 0.4882], ["Si", 0.0, 0.1667, 0.4882], ["C", 0.1667, 0.6667, 0.4744], ["C", 0.3333, 0.0, 0.4744], ["C", 0.1667, 0.1667, 0.4744], ["C", 0.3333, 0.5, 0.4744], ["C", 0.5, 0.8333, 0.4744], ["C", 0.5, 0.3333, 0.4744], ["C", 0.6667, 0.6667, 0.4744], ["C", 0.8333, 0.0, 0.4744], ["C", 0.6667, 0.1667, 0.4744], ["C", 0.8333, 0.5, 0.4744], ["C", 0.0, 0.8333, 0.4744], ["C", 0.0, 0.3333, 0.4744], ["Si", 0.1667, 0.6667, 0.4332], ["Si", 0.3333, 0.0, 0.4332], ["Si", 0.1667, 0.1667, 0.4332], ["Si", 0.3333, 0.5, 0.4332], ["Si", 0.5, 0.8333, 0.4332], ["Si", 0.5, 0.3333, 0.4332], ["Si", 0.6667, 0.6667, 0.4332], ["Si", 0.8333, 0.0, 0.4332], ["Si", 0.6667, 0.1667, 0.4332], ["Si", 0.8333, 0.5, 0.4332], ["Si", 0.0, 0.8333, 0.4332], ["Si", 0.0, 0.3333, 0.4332], ["C", 1.0, 0.5, 0.4196], ["C", 0.1667, 0.8333, 0.4196], ["C", 0.0, 0.0, 0.4196], ["C", 0.1667, 0.3333, 0.4196], ["C", 0.3333, 0.6667, 0.4196], ["C", 0.3333, 0.1667, 0.4196], ["C", 0.5, 0.5, 0.4196], ["C", 0.6667, 0.8333, 0.4196], ["C", 0.5, 1.0, 0.4196], ["C", 0.6667, 0.3333, 0.4196], ["C", 0.8333, 0.6667, 0.4196], ["C", 0.8333, 0.1667, 0.4196], ["Si", 1.0, 0.5, 0.3783], ["Si", 0.1667, 0.8333, 0.3783], ["Si", 0.0, 0.0, 0.3783], ["Si", 0.1667, 0.3333, 0.3783], ["Si", 0.3333, 0.6667, 0.3783], ["Si", 0.3333, 0.1667, 0.3783], ["Si", 0.5, 0.5, 0.3783], ["Si", 0.6667, 0.8333, 0.3783], ["Si", 0.5, 1.0, 0.3783], ["Si", 0.6667, 0.3333, 0.3783], ["Si", 0.8333, 0.6667, 0.3783], ["Si", 0.8333, 0.1667, 0.3783], ["C", 0.1667, 0.6667, 0.3645], ["C", 0.3333, 0.0, 0.3645], ["C", 0.1667, 0.1667, 0.3645], ["C", 0.3333, 0.5, 0.3645], ["C", 0.5, 0.8333, 0.3645], ["C", 0.5, 0.3333, 0.3645], ["C", 0.6667, 0.6667, 0.3645], ["C", 0.8333, 0.0, 0.3645], ["C", 0.6667, 0.1667, 0.3645], ["C", 0.8333, 0.5, 0.3645], ["C", 0.0, 0.8333, 0.3645], ["C", 0.0, 0.3333, 0.3645], ["H", 0.1667, 0.6667, 0.3412], ["H", 0.3333, 0.0, 0.3412], ["H", 0.1667, 0.1667, 0.3412], ["H", 0.3333, 0.5, 0.3412], ["H", 0.5, 0.8333, 0.3412], ["H", 0.5, 0.3333, 0.3412], ["H", 0.6667, 0.6667, 0.3412], ["H", 0.8333, 0.0, 0.3412], ["H", 0.6667, 0.1667, 0.3412], ["H", 0.8333, 0.5, 0.3412], ["H", 0.0, 0.8333, 0.3412], ["H", 0.0, 0.3333, 0.3412], ["Si", 0.0021, 0.5048, 0.9999], ["Si", 0.1667, 0.8369, 0.9994], ["Si", 0.0114, 0.0026, 0.0001], ["Si", 0.1619, 0.3329, 0.9993], ["Si", 0.3336, 0.6638, 0.9993], ["Si", 0.3354, 0.1685, 0.0003], ["Si", 0.4934, 0.497, 0.0009], ["Si", 0.6578, 0.8255, 0.9988], ["Si", 0.4975, 0.9977, 0.0006], ["Si", 0.671, 0.3384, 0.0001], ["Si", 0.8335, 0.6746, 0.0001], ["Si", 0.8325, 0.1717, 0.9989], ["C", 0.17, 0.6713, 0.0128], ["C", 0.3334, 0.0013, 0.014], ["C", 0.1699, 0.1709, 0.0143], ["C", 0.3286, 0.4977, 0.0144], ["C", 0.4984, 0.8324, 0.0139], ["C", 0.5019, 0.3343, 0.013], ["C", 0.6629, 0.665, 0.014], ["C", 0.8339, 0.9996, 0.0095], ["C", 0.6659, 0.1673, 0.0132], ["C", 0.8347, 0.5059, 0.0133], ["C", 0.0018, 0.8351, 0.0145], ["C", 0.9967, 0.3338, 0.0139], ["Si", 0.1676, 0.6678, 0.0544], ["Si", 0.333, 0.9998, 0.055], ["Si", 0.1675, 0.1677, 0.055], ["Si", 0.332, 0.4995, 0.0551], ["Si", 0.4994, 0.8326, 0.0549], ["Si", 0.5002, 0.3334, 0.0548], ["Si", 0.6659, 0.6664, 0.055], ["Si", 0.8335, 1.0, 0.0538], ["Si", 0.6669, 0.167, 0.0548], ["Si", 0.8336, 0.5013, 0.0547], ["Si", 0.0006, 0.8335, 0.0552], ["Si", 0.9993, 0.3333, 0.0548], ["C", 0.1667, 0.5, 0.0686], ["C", 0.3333, 0.8333, 0.0686], ["C", 0.1667, 1.0, 0.0686], ["C", 0.3333, 0.3333, 0.0686], ["C", 0.5, 0.6667, 0.0686], ["C", 0.5, 0.1667, 0.0686], ["C", 0.6667, 0.5, 0.0686], ["C", 0.8333, 0.8333, 0.0686], ["C", 0.6667, 1.0, 0.0686], ["C", 0.8333, 0.3333, 0.0686], ["C", 0.0, 0.6667, 0.0686], ["C", 0.0, 0.1667, 0.0686], ["Si", 0.1667, 0.5, 0.1099], ["Si", 0.3333, 0.8333, 0.1099], ["Si", 0.1667, 1.0, 0.1099], ["Si", 0.3333, 0.3333, 0.1099], ["Si", 0.5, 0.6667, 0.1099], ["Si", 0.5, 0.1667, 0.1099], ["Si", 0.6667, 0.5, 0.1099], ["Si", 0.8333, 0.8333, 0.1099], ["Si", 0.6667, 1.0, 0.1099], ["Si", 0.8333, 0.3333, 0.1099], ["Si", 0.0, 0.6667, 0.1099], ["Si", 0.0, 0.1667, 0.1099], ["C", 0.1667, 0.6667, 0.1237], ["C", 0.3333, 0.0, 0.1237], ["C", 0.1667, 0.1667, 0.1237], ["C", 0.3333, 0.5, 0.1237], ["C", 0.5, 0.8333, 0.1237], ["C", 0.5, 0.3333, 0.1237], ["C", 0.6667, 0.6667, 0.1237], ["C", 0.8333, 0.0, 0.1237], ["C", 0.6667, 0.1667, 0.1237], ["C", 0.8333, 0.5, 0.1237], ["C", 0.0, 0.8333, 0.1237], ["C", 0.0, 0.3333, 0.1237], ["Si", 0.1667, 0.6667, 0.1649], ["Si", 0.3333, 0.0, 0.1649], ["Si", 0.1667, 0.1667, 0.1649], ["Si", 0.3333, 0.5, 0.1649], ["Si", 0.5, 0.8333, 0.1649], ["Si", 0.5, 0.3333, 0.1649], ["Si", 0.6667, 0.6667, 0.1649], ["Si", 0.8333, 0.0, 0.1649], ["Si", 0.6667, 0.1667, 0.1649], ["Si", 0.8333, 0.5, 0.1649], ["Si", 0.0, 0.8333, 0.1649], ["Si", 0.0, 0.3333, 0.1649], ["C", 1.0, 0.5, 0.1785], ["C", 0.1667, 0.8333, 0.1785], ["C", 0.0, 0.0, 0.1785], ["C", 0.1667, 0.3333, 0.1785], ["C", 0.3333, 0.6667, 0.1785], ["C", 0.3333, 0.1667, 0.1785], ["C", 0.5, 0.5, 0.1785], ["C", 0.6667, 0.8333, 0.1785], ["C", 0.5, 1.0, 0.1785], ["C", 0.6667, 0.3333, 0.1785], ["C", 0.8333, 0.6667, 0.1785], ["C", 0.8333, 0.1667, 0.1785], ["Si", 1.0, 0.5, 0.2198], ["Si", 0.1667, 0.8333, 0.2198], ["Si", 0.0, 0.0, 0.2198], ["Si", 0.1667, 0.3333, 0.2198], ["Si", 0.3333, 0.6667, 0.2198], ["Si", 0.3333, 0.1667, 0.2198], ["Si", 0.5, 0.5, 0.2198], ["Si", 0.6667, 0.8333, 0.2198], ["Si", 0.5, 1.0, 0.2198], ["Si", 0.6667, 0.3333, 0.2198], ["Si", 0.8333, 0.6667, 0.2198], ["Si", 0.8333, 0.1667, 0.2198], ["C", 0.1667, 0.6667, 0.2336], ["C", 0.3333, 0.0, 0.2336], ["C", 0.1667, 0.1667, 0.2336], ["C", 0.3333, 0.5, 0.2336], ["C", 0.5, 0.8333, 0.2336], ["C", 0.5, 0.3333, 0.2336], ["C", 0.6667, 0.6667, 0.2336], ["C", 0.8333, 0.0, 0.2336], ["C", 0.6667, 0.1667, 0.2336], ["C", 0.8333, 0.5, 0.2336], ["C", 0.0, 0.8333, 0.2336], ["C", 0.0, 0.3333, 0.2336], ["H", 0.1667, 0.6667, 0.2569], ["H", 0.3333, 0.0, 0.2569], ["H", 0.1667, 0.1667, 0.2569], ["H", 0.3333, 0.5, 0.2569], ["H", 0.5, 0.8333, 0.2569], ["H", 0.5, 0.3333, 0.2569], ["H", 0.6667, 0.6667, 0.2569], ["H", 0.8333, 0.0, 0.2569], ["H", 0.6667, 0.1667, 0.2569], ["H", 0.8333, 0.5, 0.2569], ["H", 0.0, 0.8333, 0.2569], ["H", 0.0, 0.3333, 0.2569], ["O", 0.6739, 0.1886, 0.6812], ["Y", 0.7293, 0.4689, 0.8945], ["O", 0.8394, 0.1773, 0.6353], ["Y", 0.7204, 0.7991, 0.7146], ["O", 0.4915, 0.3702, 0.7323], ["Si", 0.382, 0.7989, 0.7122], ["O", 0.9537, 0.6164, 0.8635], ["O", 0.8669, 0.9961, 0.6911], ["O", 0.868, 0.3868, 0.918], ["O", 0.3267, 0.9861, 0.9219], ["O", 0.1141, 0.4941, 0.7789], ["O", 0.0934, 0.347, 0.6942], ["Y", 0.8293, 0.6869, 0.8302], ["O", 0.1251, 0.3159, 0.9057], ["O", 0.3425, 0.1643, 0.6339], ["O", 0.4021, 0.6055, 0.9155], ["Y", 0.6379, 0.9434, 0.8312], ["Y", 0.4624, 0.1599, 0.6713], ["O", 0.6376, 0.7508, 0.7594], ["O", 0.5141, 0.5968, 0.699], ["O", 0.1706, 0.8613, 0.9636], ["O", 0.5007, 0.3095, 0.8775], ["O", 0.0564, 0.0156, 0.9653], ["O", 0.4043, 0.5532, 0.7828], ["O", 0.5297, 0.0691, 0.8227], ["Y", 0.1004, 0.8201, 0.8894], ["O", 0.5058, 0.8561, 0.7913], ["O", 0.1561, 0.1992, 0.8435], ["Si", 0.4029, 0.7365, 0.8961], ["O", 0.5055, 0.8921, 0.911], ["O", 0.5117, 0.5003, 0.6332], ["O", 0.5573, 0.8703, 0.707], ["O", 0.9283, 0.5251, 0.705], ["O", 0.8671, 0.0321, 0.8333], ["Si", 0.4937, 0.4363, 0.701], ["O", 0.0435, 0.8123, 0.7158], ["O", 0.6227, 0.1619, 0.9222], ["O", 0.1413, 0.324, 0.964], ["Y", 0.9027, 0.366, 0.6732], ["O", 0.6224, 0.4393, 0.6795], ["Si", 0.6521, 0.4904, 0.6457], ["Y", 0.9923, 0.1283, 0.9334], ["O", 0.7979, 0.6342, 0.6349], ["O", 0.6713, 0.6092, 0.866], ["O", 0.2359, 0.6976, 0.8945], ["O", 0.001, 0.4985, 0.6348], ["Y", 0.1421, 0.4979, 0.9317], ["O", 0.772, 0.3607, 0.8522], ["Y", 0.3734, 0.9659, 0.7859], ["Y", 0.0974, 0.1387, 0.6722], ["Y", 0.5972, 0.5226, 0.7669], ["O", 0.4953, 0.9882, 0.9651], ["O", 0.0626, 0.0185, 0.7998], ["Y", 0.5496, 0.2785, 0.8328], ["O", 0.2036, 0.0278, 0.7537], ["O", 0.8416, 0.9081, 0.9237], ["O", 0.3356, 0.1583, 0.9643], ["Si", 0.0222, 0.0403, 0.8338], ["O", 0.3444, 0.3334, 0.6836], ["O", 0.8264, 0.1865, 0.9614], ["O", 0.0108, 0.5098, 0.9653], ["O", 0.3663, 0.8875, 0.6792], ["Si", 0.2131, 0.0173, 0.9459], ["O", 0.688, 0.3412, 0.9643], ["O", 0.4972, 0.7491, 0.8659], ["O", 0.0153, 0.9026, 0.8517], ["O", 0.838, 0.7081, 0.9655], ["O", 0.6351, 0.7299, 0.8235], ["Si", 0.0684, 0.6151, 0.7866], ["O", 0.3548, 0.1713, 0.7971], ["Si", 0.2035, 0.1328, 0.7801], ["O", 0.6566, 0.3485, 0.6325], ["O", 0.2439, 0.059, 0.6957], ["Si", 0.9384, 0.4794, 0.8436], ["Si", 0.2019, 0.95, 0.7226], ["O", 0.3446, 0.6474, 0.9636], ["Y", 0.2844, 0.2854, 0.8842], ["O", 0.1883, 0.2721, 0.7716], ["Si", 0.5073, 0.6362, 0.9462], ["Si", 0.5432, 0.6295, 0.8513], ["Y", 0.6917, 0.0032, 0.6663], ["Si", 0.3318, 0.8398, 0.6459], ["O", 0.3704, 0.7071, 0.7455], ["O", 0.6216, 0.7894, 0.9637], ["O", 0.0088, 0.0079, 0.6346], ["Y", 0.2089, 0.4061, 0.8146], ["O", 0.658, 0.4822, 0.8075], ["O", 0.1708, 0.3309, 0.635], ["O", 0.189, 0.8347, 0.633], ["O", 0.0632, 0.4404, 0.8419], ["O", 0.2659, 0.6368, 0.699], ["O", 0.3262, 0.9041, 0.7312], ["Si", 0.932, 0.6438, 0.7262], ["Y", 0.199, 0.4633, 0.7371], ["O", 0.4803, 0.9847, 0.6323], ["O", 0.6518, 0.836, 0.6341], ["Si", 0.4833, 0.0066, 0.9306], ["O", 0.9368, 0.5513, 0.811], ["O", 0.992, 0.6348, 0.7583], ["Y", 0.302, 0.5059, 0.666], ["O", 0.1525, 0.0569, 0.915], ["O", 0.6393, 0.6294, 0.9252], ["O", 0.1943, 0.7682, 0.7984], ["O", 0.3898, 0.4802, 0.8482], ["Si", 0.4821, 0.7217, 0.7715], ["O", 0.9039, 0.7009, 0.9125], ["Si", 0.7614, 0.2763, 0.9421], ["O", 0.7774, 0.6361, 0.7318], ["O", 0.4749, 0.4932, 0.9654], ["O", 0.3346, 0.6936, 0.634], ["Si", 0.8084, 0.7505, 0.9327]]}, "structure_after_r2scan": {"lattice_angstrom": [[9.228, 5.328, 0.0], [-9.228, 5.328, 0.0], [0.0, 0.0, 45.821]], "sites_fractional": [["Si", 0.0001, 0.4988, 0.5991], ["Si", 0.168, 0.833, 0.5975], ["Si", 0.001, 0.0011, 0.5998], ["Si", 0.1656, 0.3294, 0.5993], ["Si", 0.334, 0.6701, 0.5964], ["Si", 0.3327, 0.1651, 0.5987], ["Si", 0.501, 0.5006, 0.5964], ["Si", 0.6664, 0.8345, 0.5993], ["Si", 0.499, 0.9999, 0.5953], ["Si", 0.6658, 0.3338, 0.5959], ["Si", 0.8308, 0.6639, 0.5982], ["Si", 0.8374, 0.168, 0.5997], ["C", 0.1658, 0.6657, 0.5841], ["C", 0.3323, 0.9999, 0.5834], ["C", 0.1674, 0.1661, 0.5846], ["C", 0.3331, 0.5009, 0.5857], ["C", 0.5005, 0.8337, 0.5834], ["C", 0.4986, 0.3329, 0.5836], ["C", 0.6672, 0.6681, 0.5843], ["C", 0.8338, 0.0003, 0.5852], ["C", 0.6681, 0.1672, 0.5851], ["C", 0.8342, 0.4999, 0.5841], ["C", 0.9992, 0.8314, 0.5862], ["C", 0.0015, 0.3333, 0.585], ["Si", 0.1662, 0.6662, 0.543], ["Si", 0.3326, 1.0, 0.5427], ["Si", 0.1664, 0.1664, 0.5436], ["Si", 0.3329, 0.5, 0.5433], ["Si", 0.5002, 0.8332, 0.5427], ["Si", 0.4993, 0.333, 0.5427], ["Si", 0.6672, 0.6674, 0.5432], ["Si", 0.8337, 0.0004, 0.5439], ["Si", 0.6674, 0.1668, 0.5431], ["Si", 0.8338, 0.5003, 0.543], ["Si", 0.9996, 0.8328, 0.5438], ["Si", 0.0001, 0.3327, 0.5437], ["C", 0.1667, 0.5, 0.5295], ["C", 0.3333, 0.8333, 0.5295], ["C", 0.1667, 1.0, 0.5295], ["C", 0.3333, 0.3333, 0.5295], ["C", 0.5, 0.6667, 0.5295], ["C", 0.5, 0.1667, 0.5295], ["C", 0.6667, 0.5, 0.5295], ["C", 0.8333, 0.8333, 0.5295], ["C", 0.6667, 1.0, 0.5295], ["C", 0.8333, 0.3333, 0.5295], ["C", 0.0, 0.6667, 0.5295], ["C", 0.0, 0.1667, 0.5295], ["Si", 0.1667, 0.5, 0.4882], ["Si", 0.3333, 0.8333, 0.4882], ["Si", 0.1667, 1.0, 0.4882], ["Si", 0.3333, 0.3333, 0.4882], ["Si", 0.5, 0.6667, 0.4882], ["Si", 0.5, 0.1667, 0.4882], ["Si", 0.6667, 0.5, 0.4882], ["Si", 0.8333, 0.8333, 0.4882], ["Si", 0.6667, 1.0, 0.4882], ["Si", 0.8333, 0.3333, 0.4882], ["Si", 0.0, 0.6667, 0.4882], ["Si", 0.0, 0.1667, 0.4882], ["C", 0.1667, 0.6667, 0.4744], ["C", 0.3333, 0.0, 0.4744], ["C", 0.1667, 0.1667, 0.4744], ["C", 0.3333, 0.5, 0.4744], ["C", 0.5, 0.8333, 0.4744], ["C", 0.5, 0.3333, 0.4744], ["C", 0.6667, 0.6667, 0.4744], ["C", 0.8333, 0.0, 0.4744], ["C", 0.6667, 0.1667, 0.4744], ["C", 0.8333, 0.5, 0.4744], ["C", 0.0, 0.8333, 0.4744], ["C", 0.0, 0.3333, 0.4744], ["Si", 0.1667, 0.6667, 0.4332], ["Si", 0.3333, 0.0, 0.4332], ["Si", 0.1667, 0.1667, 0.4332], ["Si", 0.3333, 0.5, 0.4332], ["Si", 0.5, 0.8333, 0.4332], ["Si", 0.5, 0.3333, 0.4332], ["Si", 0.6667, 0.6667, 0.4332], ["Si", 0.8333, 0.0, 0.4332], ["Si", 0.6667, 0.1667, 0.4332], ["Si", 0.8333, 0.5, 0.4332], ["Si", 0.0, 0.8333, 0.4332], ["Si", 0.0, 0.3333, 0.4332], ["C", 1.0, 0.5, 0.4196], ["C", 0.1667, 0.8333, 0.4196], ["C", 0.0, 0.0, 0.4196], ["C", 0.1667, 0.3333, 0.4196], ["C", 0.3333, 0.6667, 0.4196], ["C", 0.3333, 0.1667, 0.4196], ["C", 0.5, 0.5, 0.4196], ["C", 0.6667, 0.8333, 0.4196], ["C", 0.5, 1.0, 0.4196], ["C", 0.6667, 0.3333, 0.4196], ["C", 0.8333, 0.6667, 0.4196], ["C", 0.8333, 0.1667, 0.4196], ["Si", 1.0, 0.5, 0.3783], ["Si", 0.1667, 0.8333, 0.3783], ["Si", 0.0, 0.0, 0.3783], ["Si", 0.1667, 0.3333, 0.3783], ["Si", 0.3333, 0.6667, 0.3783], ["Si", 0.3333, 0.1667, 0.3783], ["Si", 0.5, 0.5, 0.3783], ["Si", 0.6667, 0.8333, 0.3783], ["Si", 0.5, 1.0, 0.3783], ["Si", 0.6667, 0.3333, 0.3783], ["Si", 0.8333, 0.6667, 0.3783], ["Si", 0.8333, 0.1667, 0.3783], ["C", 0.1667, 0.6667, 0.3645], ["C", 0.3333, 0.0, 0.3645], ["C", 0.1667, 0.1667, 0.3645], ["C", 0.3333, 0.5, 0.3645], ["C", 0.5, 0.8333, 0.3645], ["C", 0.5, 0.3333, 0.3645], ["C", 0.6667, 0.6667, 0.3645], ["C", 0.8333, 0.0, 0.3645], ["C", 0.6667, 0.1667, 0.3645], ["C", 0.8333, 0.5, 0.3645], ["C", 0.0, 0.8333, 0.3645], ["C", 0.0, 0.3333, 0.3645], ["H", 0.1667, 0.6667, 0.3412], ["H", 0.3333, 0.0, 0.3412], ["H", 0.1667, 0.1667, 0.3412], ["H", 0.3333, 0.5, 0.3412], ["H", 0.5, 0.8333, 0.3412], ["H", 0.5, 0.3333, 0.3412], ["H", 0.6667, 0.6667, 0.3412], ["H", 0.8333, 0.0, 0.3412], ["H", 0.6667, 0.1667, 0.3412], ["H", 0.8333, 0.5, 0.3412], ["H", 0.0, 0.8333, 0.3412], ["H", 0.0, 0.3333, 0.3412], ["Si", 0.0018, 0.5029, 0.9997], ["Si", 0.166, 0.8347, 0.9996], ["Si", 0.0105, 0.0007, 0.0002], ["Si", 0.1615, 0.3306, 0.9995], ["Si", 0.3337, 0.6624, 0.9996], ["Si", 0.3349, 0.1665, 0.0004], ["Si", 0.4937, 0.4956, 0.0014], ["Si", 0.6578, 0.8243, 0.999], ["Si", 0.4971, 0.9959, 0.0007], ["Si", 0.6708, 0.336, 0.0], ["Si", 0.8323, 0.6722, 0.0001], ["Si", 0.832, 0.1688, 0.9995], ["C", 0.1695, 0.6694, 0.0128], ["C", 0.3331, 0.9995, 0.014], ["C", 0.1697, 0.1692, 0.0143], ["C", 0.3283, 0.496, 0.0146], ["C", 0.4984, 0.8314, 0.014], ["C", 0.5019, 0.3325, 0.013], ["C", 0.663, 0.6638, 0.0142], ["C", 0.8337, 0.9978, 0.0097], ["C", 0.6653, 0.1654, 0.0133], ["C", 0.8343, 0.5041, 0.0131], ["C", 0.0007, 0.8328, 0.0145], ["C", 0.9964, 0.3324, 0.0139], ["Si", 0.1676, 0.6675, 0.0544], ["Si", 0.3329, 0.9995, 0.055], ["Si", 0.1675, 0.1675, 0.055], ["Si", 0.3318, 0.4991, 0.0551], ["Si", 0.4993, 0.8324, 0.0549], ["Si", 0.5003, 0.3331, 0.0548], ["Si", 0.6658, 0.6661, 0.055], ["Si", 0.8334, 0.9995, 0.0539], ["Si", 0.6667, 0.1666, 0.0548], ["Si", 0.8336, 0.5011, 0.0546], ["Si", 0.0004, 0.8331, 0.0551], ["Si", 0.9993, 0.3331, 0.0548], ["C", 0.1667, 0.5, 0.0686], ["C", 0.3333, 0.8333, 0.0686], ["C", 0.1667, 1.0, 0.0686], ["C", 0.3333, 0.3333, 0.0686], ["C", 0.5, 0.6667, 0.0686], ["C", 0.5, 0.1667, 0.0686], ["C", 0.6667, 0.5, 0.0686], ["C", 0.8333, 0.8333, 0.0686], ["C", 0.6667, 1.0, 0.0686], ["C", 0.8333, 0.3333, 0.0686], ["C", 0.0, 0.6667, 0.0686], ["C", 0.0, 0.1667, 0.0686], ["Si", 0.1667, 0.5, 0.1099], ["Si", 0.3333, 0.8333, 0.1099], ["Si", 0.1667, 1.0, 0.1099], ["Si", 0.3333, 0.3333, 0.1099], ["Si", 0.5, 0.6667, 0.1099], ["Si", 0.5, 0.1667, 0.1099], ["Si", 0.6667, 0.5, 0.1099], ["Si", 0.8333, 0.8333, 0.1099], ["Si", 0.6667, 1.0, 0.1099], ["Si", 0.8333, 0.3333, 0.1099], ["Si", 0.0, 0.6667, 0.1099], ["Si", 0.0, 0.1667, 0.1099], ["C", 0.1667, 0.6667, 0.1237], ["C", 0.3333, 0.0, 0.1237], ["C", 0.1667, 0.1667, 0.1237], ["C", 0.3333, 0.5, 0.1237], ["C", 0.5, 0.8333, 0.1237], ["C", 0.5, 0.3333, 0.1237], ["C", 0.6667, 0.6667, 0.1237], ["C", 0.8333, 0.0, 0.1237], ["C", 0.6667, 0.1667, 0.1237], ["C", 0.8333, 0.5, 0.1237], ["C", 0.0, 0.8333, 0.1237], ["C", 0.0, 0.3333, 0.1237], ["Si", 0.1667, 0.6667, 0.1649], ["Si", 0.3333, 0.0, 0.1649], ["Si", 0.1667, 0.1667, 0.1649], ["Si", 0.3333, 0.5, 0.1649], ["Si", 0.5, 0.8333, 0.1649], ["Si", 0.5, 0.3333, 0.1649], ["Si", 0.6667, 0.6667, 0.1649], ["Si", 0.8333, 0.0, 0.1649], ["Si", 0.6667, 0.1667, 0.1649], ["Si", 0.8333, 0.5, 0.1649], ["Si", 0.0, 0.8333, 0.1649], ["Si", 0.0, 0.3333, 0.1649], ["C", 1.0, 0.5, 0.1785], ["C", 0.1667, 0.8333, 0.1785], ["C", 0.0, 0.0, 0.1785], ["C", 0.1667, 0.3333, 0.1785], ["C", 0.3333, 0.6667, 0.1785], ["C", 0.3333, 0.1667, 0.1785], ["C", 0.5, 0.5, 0.1785], ["C", 0.6667, 0.8333, 0.1785], ["C", 0.5, 1.0, 0.1785], ["C", 0.6667, 0.3333, 0.1785], ["C", 0.8333, 0.6667, 0.1785], ["C", 0.8333, 0.1667, 0.1785], ["Si", 1.0, 0.5, 0.2198], ["Si", 0.1667, 0.8333, 0.2198], ["Si", 0.0, 0.0, 0.2198], ["Si", 0.1667, 0.3333, 0.2198], ["Si", 0.3333, 0.6667, 0.2198], ["Si", 0.3333, 0.1667, 0.2198], ["Si", 0.5, 0.5, 0.2198], ["Si", 0.6667, 0.8333, 0.2198], ["Si", 0.5, 1.0, 0.2198], ["Si", 0.6667, 0.3333, 0.2198], ["Si", 0.8333, 0.6667, 0.2198], ["Si", 0.8333, 0.1667, 0.2198], ["C", 0.1667, 0.6667, 0.2336], ["C", 0.3333, 0.0, 0.2336], ["C", 0.1667, 0.1667, 0.2336], ["C", 0.3333, 0.5, 0.2336], ["C", 0.5, 0.8333, 0.2336], ["C", 0.5, 0.3333, 0.2336], ["C", 0.6667, 0.6667, 0.2336], ["C", 0.8333, 0.0, 0.2336], ["C", 0.6667, 0.1667, 0.2336], ["C", 0.8333, 0.5, 0.2336], ["C", 0.0, 0.8333, 0.2336], ["C", 0.0, 0.3333, 0.2336], ["H", 0.1667, 0.6667, 0.2569], ["H", 0.3333, 0.0, 0.2569], ["H", 0.1667, 0.1667, 0.2569], ["H", 0.3333, 0.5, 0.2569], ["H", 0.5, 0.8333, 0.2569], ["H", 0.5, 0.3333, 0.2569], ["H", 0.6667, 0.6667, 0.2569], ["H", 0.8333, 0.0, 0.2569], ["H", 0.6667, 0.1667, 0.2569], ["H", 0.8333, 0.5, 0.2569], ["H", 0.0, 0.8333, 0.2569], ["H", 0.0, 0.3333, 0.2569], ["O", 0.6736, 0.1844, 0.681], ["Y", 0.7291, 0.4515, 0.8941], ["O", 0.8389, 0.1749, 0.6354], ["Y", 0.7272, 0.7892, 0.7145], ["O", 0.5052, 0.3612, 0.731], ["Si", 0.3919, 0.7999, 0.7122], ["O", 0.9502, 0.5993, 0.8643], ["O", 0.87, 0.9919, 0.6914], ["O", 0.87, 0.374, 0.918], ["O", 0.326, 0.9799, 0.9221], ["O", 0.111, 0.4763, 0.7799], ["O", 0.09, 0.3488, 0.6915], ["Y", 0.8262, 0.6735, 0.8312], ["O", 0.126, 0.3068, 0.9058], ["O", 0.3415, 0.1608, 0.6338], ["O", 0.3983, 0.5986, 0.9162], ["Y", 0.6426, 0.9287, 0.8313], ["Y", 0.4609, 0.1566, 0.671], ["O", 0.6318, 0.7306, 0.7575], ["O", 0.5204, 0.5917, 0.6988], ["O", 0.1691, 0.8577, 0.9637], ["O", 0.5001, 0.2938, 0.8776], ["O", 0.0552, 0.0122, 0.9654], ["O", 0.4079, 0.547, 0.7849], ["O", 0.5311, 0.051, 0.8237], ["Y", 0.0964, 0.8053, 0.8911], ["O", 0.5189, 0.8487, 0.7898], ["O", 0.1589, 0.1788, 0.8443], ["Si", 0.4017, 0.7284, 0.8963], ["O", 0.504, 0.8846, 0.9111], ["O", 0.514, 0.4988, 0.6334], ["O", 0.5658, 0.8651, 0.7079], ["O", 0.948, 0.5087, 0.7103], ["O", 0.8708, 0.0129, 0.8334], ["Si", 0.5002, 0.4315, 0.7009], ["O", 0.0515, 0.7985, 0.7142], ["O", 0.6226, 0.155, 0.9221], ["O", 0.1395, 0.319, 0.9642], ["Y", 0.8941, 0.3581, 0.67], ["O", 0.6363, 0.4461, 0.6795], ["Si", 0.6562, 0.4915, 0.6454], ["Y", 0.9896, 0.1204, 0.933], ["O", 0.801, 0.6349, 0.6345], ["O", 0.6677, 0.5925, 0.8667], ["O", 0.2357, 0.6913, 0.8942], ["O", 0.9985, 0.4994, 0.6342], ["Y", 0.1419, 0.4877, 0.9323], ["O", 0.7704, 0.3464, 0.8517], ["Y", 0.3785, 0.9468, 0.7873], ["Y", 0.0989, 0.135, 0.6716], ["Y", 0.5882, 0.505, 0.7679], ["O", 0.495, 0.984, 0.9652], ["O", 0.0645, 0.9833, 0.8022], ["Y", 0.5477, 0.261, 0.8332], ["O", 0.1939, 0.0073, 0.754], ["O", 0.8446, 0.8995, 0.9225], ["O", 0.3347, 0.1547, 0.9643], ["Si", 0.0251, 0.02, 0.8351], ["O", 0.3543, 0.3281, 0.6826], ["O", 0.8247, 0.1788, 0.9619], ["O", 0.0112, 0.5067, 0.965], ["O", 0.3824, 0.8926, 0.6789], ["Si", 0.2121, 0.0132, 0.9462], ["O", 0.6884, 0.3355, 0.9641], ["O", 0.4962, 0.7359, 0.8665], ["O", 0.013, 0.8837, 0.8542], ["O", 0.8354, 0.7035, 0.9654], ["O", 0.6348, 0.7148, 0.8245], ["Si", 0.0792, 0.604, 0.7894], ["O", 0.3564, 0.1441, 0.7977], ["Si", 0.2008, 0.1055, 0.7826], ["O", 0.6593, 0.3484, 0.6324], ["O", 0.2439, 0.0528, 0.6961], ["Si", 0.937, 0.4659, 0.8436], ["Si", 0.2052, 0.9425, 0.7226], ["O", 0.3456, 0.6454, 0.9639], ["Y", 0.2838, 0.2722, 0.8846], ["O", 0.1843, 0.2436, 0.7775], ["Si", 0.5052, 0.6339, 0.9469], ["Si", 0.5405, 0.6145, 0.8521], ["Y", 0.6927, 0.9973, 0.6668], ["Si", 0.3377, 0.8392, 0.6459], ["O", 0.3657, 0.6979, 0.7449], ["O", 0.6215, 0.788, 0.9639], ["O", 0.0079, 0.0053, 0.6346], ["Y", 0.21, 0.3913, 0.8137], ["O", 0.6556, 0.4663, 0.8078], ["O", 0.1738, 0.3301, 0.6349], ["O", 0.1942, 0.8343, 0.6335], ["O", 0.06, 0.4251, 0.8413], ["O", 0.2721, 0.6447, 0.6965], ["O", 0.3341, 0.9024, 0.7308], ["Si", 0.9451, 0.6384, 0.7285], ["Y", 0.1338, 0.4892, 0.7304], ["O", 0.4835, 0.9843, 0.6319], ["O", 0.6528, 0.8335, 0.6342], ["Si", 0.4823, 0.0001, 0.9307], ["O", 0.9379, 0.5441, 0.811], ["O", 0.0326, 0.6425, 0.7581], ["Y", 0.3085, 0.5015, 0.6659], ["O", 0.1521, 0.0504, 0.9152], ["O", 0.634, 0.6263, 0.9254], ["O", 0.2096, 0.7484, 0.8029], ["O", 0.388, 0.4658, 0.8489], ["Si", 0.4791, 0.707, 0.7704], ["O", 0.8945, 0.6822, 0.9127], ["Si", 0.7611, 0.268, 0.9425], ["O", 0.7921, 0.6277, 0.7349], ["O", 0.4753, 0.4914, 0.9659], ["O", 0.3374, 0.6915, 0.6341], ["Si", 0.8043, 0.7403, 0.9323]]}, "definitions": "The barrier for holes is the channel's valence edge less the insulator's, and that for electrons is the insulator's conduction edge less the channel's. By our own rule, the glass's valence edge passes over one filled level for every 20 anions, which in oxides usually puts it 0.2 to 0.7 eV under the highest, and with nitrogen can put it further. Its conduction edge passes over up to as many empty levels that are spread over fewer than ten atoms.", "run_times": ["r²SCAN and HSE06 on the channel's crystal (8 atoms): 8 s on 16 vCPUs (Intel Xeon).", "melt, quench and vibrations of the glass with PET-MAD, 6 runs (110 atoms): 1,613 to 2,934 s each on 4 vCPUs (AMD EPYC).", "r²SCAN relaxation of the glass in the DFT code, 6 runs (110 atoms): 93 to 789 s each on 16 vCPUs (AMD EPYC, Intel Xeon).", "levels of the glass in the DFT code, once with HSE06 and twice with dielectric-dependent PBE0, 6 runs (110 atoms): 239 to 396 s each on 16 vCPUs (AMD EPYC, Intel Xeon).", "melt and quench of the insulator on the channel with PET-MAD, 10 runs (279 atoms): 650 to 1,751 s each on 16 vCPUs (AMD EPYC, Intel Xeon).", "r²SCAN relaxation of the stack in the DFT code, 10 runs (375 atoms): 175 to 555 s each on 16 vCPUs (AMD EPYC, Intel Xeon)."]}